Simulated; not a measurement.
{"formula": "BaSm2Se4", "space_group": "Pnma", "property": "refractive index and optical absorption", "method": {"name": "r²SCAN+rVV10 by independent particles, moved to HSE06's gap, without excitons, local fields, phonons or spin–orbit coupling", "program": "our DFT code", "known_error": "We have no test with 4f electrons held in the core, and in our tests on 54 other crystals with direct gaps over 1.2 eV, it missed the refractive index measured below the gap by 3% on average."}, "notes": ["The 4f electrons of Sm are held in the core, so every transition from or to them is missing, and the real crystal can absorb light below these onsets.", "The onsets share the error of HSE06's gap. In our tests on six semiconductors with 4f electrons in the core, HSE06's gap was narrower than the measured one, mostly an edge of absorption, by 0.35 eV on average and by up to 0.6.", "The remaining notes are on the crystal's structure and ground state.", "Sm is calculated as trivalent, with its 4f electrons held in the core, so their moment and levels are left out. Its PAW file is pslibrary's, regenerated with an added f projector that was set by agreement with VASP.", "Sm's empty 4f level may really lie below the conduction band, and narrow the gap.", "The gap in r²SCAN+rVV10 is typically 20 to 30% too narrow, by our tests."], "caution": "The crystal's structure or ground state is in some doubt; see the notes after the results.", "structure": {"cell": {"a": 12.771, "b": 4.26, "c": 15.315}, "sites": [["Ba", "4c", 0.2438, 0.25, 0.1624], ["Sm", "4c", 0.0722, 0.25, 0.3927], ["Sm", "4c", 0.0772, 0.25, 0.8984], ["Se", "4c", 0.0823, 0.25, 0.5801], ["Se", "4c", 0.2905, 0.25, 0.8292], ["Se", "4c", 0.3687, 0.25, 0.5237], ["Se", "4c", 0.4804, 0.25, 0.2826]], "relaxed_in": "r²SCAN+rVV10", "starting_structure": "a calculated one from the Materials Project"}, "values": {"refractive_index_at_long_wavelengths": 2.51, "electronic_permittivity": 6.31, "refractive_index_at_589_nm": 2.71, "refractive_index_at_589_nm_by_polarisation": {"along a": 2.66, "along b": 2.75, "along c": 2.73}, "birefringence_at_long_wavelengths": 0.062, "birefringence_at_589_nm": 0.083, "abbe_number": null, "onset_of_direct_absorption_at_1_per_μm_eV": 2.74, "onset_above_band_gap_eV": 0.67, "onset_of_direct_absorption_at_10_per_μm_eV": 3.42, "direct_absorption_at_589_nm_per_μm": 0, "efficiency_of_an_ideal_solar_cell_0.5_μm_thick_by_direct_absorption_percent": 7.8}, "ground_state": {"method": "r²SCAN+rVV10", "program": "our DFT code", "energy_above_hull_meV_per_atom": 0, "magnetic_order_without_4f_moments": "none"}, "notes_on_the_results": {"notes": ["Every transition is moved up by 0.42 eV, which makes the least direct gap 2.07 eV, as in HSE06. That is also its band gap.", "The transition across r²SCAN+rVV10's least direct gap, at Γ, is forbidden or nearly so: its Kane energy 2|p|²/m is under 0.01 eV. The first transition at that point whose mean Kane energy is 1 eV or more lies 1.11 eV higher.", "Direct absorption that is under 1 per μm, but can still matter in a thick piece, begins at the least direct gap of 2.07 eV.", "Some polarisation reaches 1 per μm at 2.56 eV, and at 2.89 eV all of them do, a spread of 0.33 eV. By axis, it is first reached at 2.74 eV along a, 2.89 eV along b and 2.56 eV along c.", "Up to 9 eV, the mean ε₂, smoothed by 0.1 eV, has peaks of 9.3 at 4.0 eV and 9.1 at 6.5 eV.", "The mean index rises by 0.2029 from 656 to 486 nm, for an Abbe number of 8.5, which doesn't count, since the crystal absorbs at or near those wavelengths.", "Sunlight (AM1.5G) offers 13.1 mA/cm² above the band gap of 2.07 eV, of which a film 500 nm thick on a mirror, with no reflection at its front, absorbs 4.9. With only the radiative loss of a perfect absorber with that gap, a film's efficiency would be 7.8%.", "The remaining notes are on the crystal's structure and ground state.", "Learned potentials relaxed some other structures of this formula and put them higher, and DFT didn't calculate them, so one may still be lower."]}, "run_times": {"this_property": ["Our DFT code, HSE06 single point with band energies (28 atoms, 10 k-points, bands at 2 k-points): 5.1 min on 32 vCPUs (AMD EPYC).", "Our DFT code, r²SCAN+rVV10 single point with independent-particle optics (28 atoms, 24 k-points, 398 bands, k·p interpolation between the k-points): 1.9 min on 16 vCPUs (AMD EPYC).", "Our DFT code, r²SCAN+rVV10 single point with independent-particle optics (28 atoms, 24 k-points, 1 k-point for the optics, 112 empty bands): 30 s on 16 vCPUs (AMD EPYC).", "Together these used 3.4 vCPU-hours."]}}